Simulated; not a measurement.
{"formula": "Ag2PdSnF8", "space_group": "P-1", "property": "large polarons", "method": {"name": "r²SCAN, by Fröhlich's model and Feynman's solution of it, from the band masses, the Born charges and the vibrations at Γ", "program": "dft", "known_error": "In our tests on six simple semiconductors and halides, the electrons' coupling lay within 20% of the value that follows from measurements in five (listed by Devreese, arXiv:cond-mat/0004497) and was half of it in CuCl (whose measured phonon we took from memory), and holes, edges of d or f bands and compounds of Pb, Bi or Po weren't tested."}, "notes": ["Spin–orbit coupling is left out. Where an edge is made of the levels of Sn, other than s levels, it can change that carrier's mass severalfold, and the other values change with the mass.", "Masses are in electron masses, at the polar phonons' energy from each band edge, and α is the Fröhlich coupling. The model leaves out short-range forces, which can trap a carrier whatever its α.", "Here k is in the reciprocal vectors of the cell that is given.", "The remaining notes are on the crystal's structure and ground state.", "r²SCAN puts Cu's and Ag's filled d levels too high, so such a compound's gap is typically 1 to 2 eV too narrow, and can close."], "caution": "Some of these results are doubtful; see the notes after them.", "values": {"electron_frohlich_coupling": 9.71, "electron_polaron_binding_meV": null, "electron_polaron_mass_m_e": null, "hole_frohlich_coupling": null, "hole_polaron_binding_meV": null, "hole_polaron_mass_m_e": null, "mean_longitudinal_polar_phonon_meV": 31}, "structure": {"cell": {"a": 4.857, "b": 5.251, "c": 7.202, "alpha": 84.71, "beta": 87.82, "gamma": 85.19}, "sites": [["Ag", "2i", 0.4342, 0.5109, 0.7518], ["Pd", "1a", 0, 0, 0], ["Sn", "1b", 0, 0, 0.5], ["F", "2i", 0.1357, 0.1256, 0.7376], ["F", "2i", 0.1197, 0.2972, 0.3445], ["F", "2i", 0.3076, 0.7352, 1.0121], ["F", "2i", 0.3519, 0.7965, 0.461]], "relaxed_in": "r²SCAN", "starting_structure": "a calculated one from the Alexandria database"}, "ground_state": {"method": "r²SCAN", "program": "dft", "energy_above_hull_meV_per_atom": 48, "magnetic_order": "none"}, "notes_on_the_results": {"notes": ["ε∞ is 3.05 and ε₀ is 6.27, and 1/ε∞ − 1/ε₀, as a mean over directions, is 0.171. The longitudinal polar modes that screen most lie between 12 and 74 meV. One mean stands for them only roughly.", "Electrons, at the zone-boundary point k = (0.5, 0.5, 0.5): the conductivity mass is 3.7, and α uses ⟨√m⟩² = 6.0. Summed over the polar modes, α is 9.71, and with a mean phonon of 31 meV the length √(ħ/2mω) is 4.5 Å. The polaron is bound by 399 meV, and its mass is 2300. With the band's anisotropy, the coupling is taken to add to the polaron's mass as α = 14.25 would in a round band. By direction and band, the masses run from about 1.4 to 60 or more, so one mass stands for them only roughly. The polaron's binding and mass count as no value, since so strongly coupled a carrier may well trap itself and hop, which a large polaron's model doesn't describe. Another valley at Γ, 0.06 eV further from the gap, is left out.", "Holes, at Γ: the conductivity mass is 4.3, and α uses ⟨√m⟩² = 6.6. Summed over the polar modes, α is 10.89, and with a mean phonon of 29 meV the length √(ħ/2mω) is 4.4 Å. The polaron is bound by 450 meV, and its mass is 4900. With the band's anisotropy, the coupling is taken to add to the polaron's mass as α = 16.28 would in a round band. By direction and band, the masses run from about 1.7 to 77 or more, so one mass stands for them only roughly. The polaron's binding and mass are unsure, since so strongly coupled a carrier may well trap itself and hop, which a large polaron's model doesn't describe. None of these numbers for the holes counts as a value, since in r²SCAN another valley at the zone-boundary point k = (0.5, 0.5, 0), or a flat stretch of the band, lies within 0.05 eV of their edge, and the model leaves that out.", "With so narrow a calculated gap, ε∞ and a light band's mass can be far off, and the polarons' values with them."]}, "run_times": {"this_property": ["r²SCAN DFPT Γ-point phonons, permittivity and Born charges with their ground state (12 atoms, 140 k-points, further k-points of its own for the field's response): 51 s on 16 vCPUs (AMD EPYC).", "r²SCAN single point with band energies, 2 runs (12 atoms, 60 k-points, bands at 189 k-points): 6 to 10 s each on 16 vCPUs.", "r²SCAN single point with band energies, 4 runs (12 atoms, 60 k-points): from 16 s (bands at 22 k-points) to 23 s (bands at 37 k-points) on 4 vCPUs (Intel Xeon), summing to 75 s.", "Together these used 23 vCPU-minutes."]}}